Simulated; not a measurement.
{"material": "amorphous SiO₂/largely crystalline HfO₂ with an oxide layer of 50% Nd and 50% Sc, at 3.6×10¹⁴ cations/cm²", "family": "thinner and thicker dipole layers between amorphous silica and largely crystalline hafnia", "design": {"dopant": "Sc", "codopant": "Nd", "share": 50, "cations": 4}, "added_cations_1e14_per_cm2": {"Nd": 1.81, "Sc": 1.81}, "method": "Learned potentials made this structure. NEP89 quenched the two films, and PET-MAD relaxed them, and then, with every mass set to 25 u, melted the middle of the stack at 5000 K, held it at 3200 K for 4.5 ps, cooled it to 1400 K in 9 ps and then to 100 K, and relaxed it. r²SCAN in our DFT code at 500 eV (PAW, Γ point, dipole correction) then relaxed it for up to 12 steps, towards 0.12 eV/Å. Atoms tagged 0 stayed where the potentials put them, and those tagged 2 moved as one body. The undoped stacks' and crystalline oxides' values were calculated beforehand in our DFT code, with the same PAW files. A threshold shift is the vacuum step of a blank, which is the same stack with a layer of HfO₂, less this stack's. The learned potential is poor for open 4f shells, so it melted La in place of Nd, and only the DFT relaxation tells the two apart. There Nd is trivalent, with its 4f electrons held in the core, so their levels are left out of the gap. The blank's layer has as many cations as this one. What HSE06 adds to the blank is taken from a blank with eight. No cell was tested for whether bonds still join the silica to the hafnia.", "check_against_measurements": "At this dose the method failed its check. With La, Al and Y, mean shifts from the blank were 0.165 V off, where predicting no shift gives 0.166, though the three came out in the measured order. From the stack with no layer, which wasn't the check's zero, they were 0.05 V off. The measured values were interpolated or scaled from other doses, and the other elements and quantities are unchecked at this one. No measured shift was compared for Nd. Measured with Sc alone, in other stacks: −0.05 V for a whole film of its oxide, with fixed charge taken out (Adachi et al., ECS Transactions 11(4), 157, 2007).", "limits": "There is no silicon channel, gate metal or fixed charge, and the layer was put at the interface by hand. The potentials have no explicit long-range electrostatics. PET-MAD's energies favour large dipoles more than r²SCAN's do, so it probably exaggerates differences between layers. The slab's free faces can set its gap. The melt's height is fixed by an assumed volume for each oxide, which the added thickness mostly repeats.", "note": "This is one small glass. Its step scatters from glass to glass by 0.6 to 1.2 V, depending on the layer, so only the mean of many is a prediction. A state's shares are as our DFT code divides it among the atoms, and another division would give other shares.", "caution": "Some of these results are doubtful; see the notes after them.", "zero_of_the_shifts": "The blank only adds HfO₂ to HfO₂, which should shift nothing, yet its vacuum step lies 0.21 ± 0.05 V from that of the stack with no layer, for an unknown cause. So the zero of these shifts is unsure by about that much, and those from the blank were mostly more negative than the measured ones.", "threshold_shift_of_all_cells_V": {"mean": -0.239, "standard_error": 0.07, "cells": 127, "mean_from_the_stack_with_no_layer": -0.028}, "r2SCAN": {"vacuum_step_hafnia_less_silica_eV": -1.084, "slab_gap_eV": 4.287, "highest_filled_state_shares": {"O": 0.94, "Si": 0.0, "Hf": 0.03, "Sc": 0.01, "Nd": 0.01}, "lowest_empty_state_shares": {"O": 0.4, "Si": 0.0, "Hf": 0.6, "Sc": 0.0, "Nd": 0.0}, "threshold_shift_V": -0.758, "largest_force_left_eV_per_angstrom": 0.091, "dopants": {"Nd": {"effective_coordination_number": 4.72, "oxygen_bond_angstrom": 2.338, "share_of_its_oxygens_on_Si": 0.6, "share_of_its_oxygens_on_Hf": 0.5}, "Sc": {"effective_coordination_number": 5.02, "oxygen_bond_angstrom": 2.097, "share_of_its_oxygens_on_Si": 0.45, "share_of_its_oxygens_on_Hf": 0.64}}, "Si_O_Si_bridges": 42, "oxygens_on_one_Si": 12, "O_O_bonds": 0}, "structure_from_the_learned_potentials": {"cell_angstrom": [10.5, 10.5, 28.0], "elements": "O Si O Si O O O Si Si Si Si O O O O O O O Si O O O O O O O O Si Si O O O Si Si Si Si O O O O O Si O Si Si O O Si O O O Si Si Si O O Si O O O O O O O O O O Si Si O O Si O O O Hf Hf O O O O Hf Hf O O Hf O O O Hf Hf O Hf O O O O O O Hf Hf Hf O Hf Hf O O O O O O O O O Hf Hf Hf O O O O Hf Hf O O O Hf O O Hf O Hf Hf O Hf O O O O Hf O O O O O Sc Nd O O Sc O Nd O O", "tags": "0001110010001000011100110010001011000011000011100001111111001111101111101221112211222212211111211122221112111111111222212222221111212121221222221111111111", "positions_angstrom": [[5.39, 8.342, 5.967], [2.246, 3.444, 6.051], [2.34, 6.485, 8.035], [3.583, 8.89, 11.153], [9.113, 5.22, 10.768], [3.734, 4.261, 15.423], [1.194, 2.421, 5.333], [0.856, 8.887, 6.549], [7.836, 4.342, 10.283], [4.861, 2.137, 6.665], [2.404, 6.354, 6.406], [0.125, 1.775, 7.658], [9.604, 9.335, 10.628], [1.341, 10.381, 6.112], [5.27, 7.155, 8.282], [6.27, 3.005, 6.677], [5.158, 4.375, 8.526], [3.286, 3.842, 10.085], [1.962, 1.237, 11.393], [5.946, 5.906, 13.826], [3.773, 2.955, 5.758], [7.704, 4.504, 8.561], [9.959, 0.54, 14.794], [3.535, 5.014, 12.524], [3.962, 6.274, 6.037], [1.108, 8.76, 8.147], [2.386, 8.066, 10.329], [6.443, 4.4, 7.53], [5.823, 9.786, 6.581], [7.312, 9.922, 5.992], [7.329, 0.259, 10.258], [1.628, 7.661, 5.811], [7.016, 4.9, 13.168], [6.857, 1.642, 10.89], [0.986, 2.712, 8.638], [5.941, 8.342, 9.138], [6.418, 5.698, 6.538], [5.719, 9.681, 8.209], [2.994, 10.449, 11.22], [3.652, 8.286, 12.63], [4.353, 1.982, 8.216], [0.433, 1.247, 6.155], [5.031, 0.62, 6.107], [8.786, 10.09, 6.544], [0.905, 0.329, 14.112], [6.77, 3.406, 13.859], [1.392, 9.3, 13.867], [1.553, 7.498, 9.048], [9.752, 8.802, 6.281], [9.444, 0.815, 5.693], [1.853, 4.984, 5.716], [2.709, 4.051, 11.605], [0.14, 5.1, 10.325], [4.451, 2.852, 15.704], [0.828, 0.836, 12.51], [2.665, 2.508, 12.121], [6.343, 1.862, 13.893], [5.498, 2.376, 10.392], [0.121, 3.906, 9.286], [8.699, 10.322, 8.16], [7.508, 8.269, 9.473], [4.993, 8.655, 10.421], [8.725, 5.769, 16.712], [0.411, 6.625, 9.787], [1.449, 1.74, 9.91], [2.088, 3.343, 7.65], [1.219, 4.763, 11.464], [8.399, 9.682, 9.651], [4.533, 3.135, 9.347], [8.025, 2.745, 10.583], [6.515, 1.246, 12.425], [5.295, 6.881, 6.681], [3.478, 2.108, 16.785], [7.8, 0.575, 22.663], [7.472, 9.325, 20.849], [4.768, 5.757, 18.596], [8.549, 0.564, 16.143], [0.792, 4.09, 15.14], [10.24, 0.58, 22.612], [4.943, 9.331, 20.653], [3.5, 0.66, 18.802], [10.002, 5.494, 14.978], [1.109, 4.075, 21.138], [2.549, 4.074, 22.665], [4.99, 7.58, 22.611], [8.945, 5.825, 22.238], [8.79, 4.17, 18.792], [7.8, 4.075, 22.667], [2.222, 2.325, 20.85], [9.942, 2.399, 18.534], [7.312, 7.605, 17.342], [0.214, 6.895, 13.915], [7.413, 4.151, 17.337], [3.605, 7.386, 18.388], [2.55, 0.574, 22.664], [5.998, 0.632, 18.915], [8.811, 7.524, 18.741], [0.816, 0.534, 19.048], [7.472, 2.326, 20.851], [3.694, 5.824, 22.239], [3.695, 9.324, 22.238], [6.359, 4.077, 21.139], [8.965, 0.58, 18.232], [10.106, 5.844, 18.53], [9.94, 9.283, 18.511], [2.222, 9.325, 20.85], [3.164, 7.3, 15.405], [6.118, 7.654, 19.035], [8.641, 9.082, 16.719], [0.811, 4.145, 18.925], [0.852, 9.354, 17.054], [6.137, 3.998, 19.015], [3.603, 4.198, 18.314], [0.846, 2.26, 17.144], [4.739, 2.289, 18.562], [1.108, 0.575, 21.139], [8.946, 2.326, 22.24], [10.24, 4.08, 22.608], [10.194, 2.332, 20.654], [4.77, 1.876, 14.43], [7.8, 7.575, 22.664], [1.11, 7.575, 21.136], [8.945, 9.325, 22.239], [2.549, 7.574, 22.662], [10.194, 9.334, 20.653], [10.193, 5.834, 20.653], [4.832, 9.422, 18.452], [0.868, 7.57, 18.975], [5.769, 2.922, 16.703], [2.114, 7.712, 17.1], [2.222, 5.824, 20.85], [2.04, 0.604, 17.352], [6.359, 7.575, 21.138], [8.581, 2.584, 16.777], [6.359, 0.574, 21.138], [6.153, 5.847, 17.1], [7.472, 5.824, 20.852], [10.241, 7.58, 22.609], [0.934, 5.998, 16.904], [3.695, 2.324, 22.24], [4.944, 2.331, 20.656], [4.99, 4.079, 22.611], [4.99, 0.577, 22.61], [4.943, 5.834, 20.655], [6.808, 4.82, 11.495], [1.876, 3.987, 16.79], [0.398, 8.154, 12.172], [7.043, 0.856, 14.929], [3.354, 9.51, 16.931], [4.028, 5.885, 14.166], [5.941, 8.979, 16.849], [3.737, 9.51, 14.596], [2.096, 0.782, 15.119], [8.515, 5.197, 13.679]]}, "structure_after_r2SCAN": {"cell_angstrom": [10.5, 10.5, 28.0], "elements": "O Si O Si O O O Si Si Si Si O O O O O O O Si O O O O O O O O Si Si O O O Si Si Si Si O O O O O Si O Si Si O O Si O O O Si Si Si O O Si O O O O O O O O O O Si Si O O Si O O O Hf Hf O O O O Hf Hf O O Hf O O O Hf Hf O Hf O O O O O O Hf Hf Hf O Hf Hf O O O O O O O O O Hf Hf Hf O O O O Hf Hf O O O Hf O O Hf O Hf Hf O Hf O O O O Hf O O O O O Sc Nd O O Sc O Nd O O", "tags": "0001110010001000011100110010001011000011000011100001111111001111101111101221112211222212211111211122221112111111111222212222221111212121221222221111111111", "positions_angstrom": [[5.39, 8.342, 5.967], [2.246, 3.444, 6.051], [2.34, 6.485, 8.035], [3.609, 8.91, 11.133], [9.088, 5.222, 10.755], [3.513, 4.699, 15.036], [1.194, 2.421, 5.333], [0.856, 8.887, 6.549], [7.784, 4.419, 10.251], [4.861, 2.137, 6.665], [2.404, 6.354, 6.406], [0.125, 1.775, 7.658], [9.549, 9.514, 10.609], [1.341, 10.381, 6.112], [5.27, 7.155, 8.282], [6.27, 3.005, 6.677], [5.158, 4.375, 8.526], [3.191, 3.877, 9.999], [2.032, 1.282, 11.312], [5.817, 6.312, 13.537], [3.773, 2.955, 5.758], [7.704, 4.504, 8.561], [9.822, 0.93, 14.477], [3.539, 5.17, 12.312], [3.962, 6.274, 6.037], [1.108, 8.76, 8.147], [2.408, 8.133, 10.287], [6.443, 4.4, 7.53], [5.823, 9.786, 6.581], [7.312, 9.922, 5.992], [7.238, 0.348, 10.2], [1.628, 7.661, 5.811], [6.774, 5.175, 12.928], [6.745, 1.705, 10.872], [0.986, 2.712, 8.638], [5.941, 8.342, 9.138], [6.418, 5.698, 6.538], [5.719, 9.681, 8.209], [3.076, 10.486, 11.219], [3.562, 8.336, 12.629], [4.353, 1.982, 8.216], [0.433, 1.247, 6.155], [5.031, 0.62, 6.107], [8.786, 10.09, 6.544], [0.798, 0.547, 13.977], [6.284, 3.698, 13.476], [1.263, 9.488, 13.977], [1.553, 7.498, 9.048], [9.752, 8.802, 6.281], [9.444, 0.815, 5.693], [1.853, 4.984, 5.716], [2.687, 4.107, 11.544], [0.116, 5.102, 10.351], [4.187, 3.293, 15.37], [0.831, 0.804, 12.306], [2.692, 2.552, 12.068], [6.046, 2.143, 13.708], [5.376, 2.437, 10.416], [0.121, 3.906, 9.286], [8.699, 10.322, 8.16], [7.503, 8.315, 9.486], [5.023, 8.637, 10.447], [8.44, 6.316, 16.364], [0.44, 6.636, 9.832], [1.528, 1.71, 9.83], [2.088, 3.343, 7.65], [1.155, 4.695, 11.494], [8.328, 9.764, 9.644], [4.464, 3.168, 9.319], [7.894, 2.839, 10.661], [6.349, 1.279, 12.387], [5.295, 6.881, 6.681], [3.19, 2.661, 16.5], [7.541, 1.129, 22.293], [7.212, 9.879, 20.48], [4.493, 6.305, 18.225], [8.427, 1.123, 15.846], [0.631, 4.552, 14.799], [9.981, 1.134, 22.242], [4.684, 9.886, 20.284], [3.262, 1.186, 18.48], [9.768, 5.877, 14.681], [0.85, 4.629, 20.769], [2.29, 4.628, 22.295], [4.731, 8.134, 22.242], [8.686, 6.379, 21.869], [8.514, 4.728, 18.442], [7.54, 4.629, 22.298], [1.963, 2.879, 20.481], [9.691, 2.974, 18.182], [7.04, 8.133, 16.951], [-0.191, 7.167, 13.412], [7.145, 4.693, 16.972], [3.31, 7.918, 18.118], [2.29, 1.128, 22.295], [5.758, 1.16, 18.53], [8.53, 8.051, 18.376], [0.561, 1.083, 18.71], [7.213, 2.88, 20.482], [3.435, 6.378, 21.87], [3.436, 9.878, 21.869], [6.1, 4.631, 20.77], [8.73, 1.141, 17.91], [9.817, 6.387, 18.162], [9.659, 9.81, 18.175], [1.962, 9.879, 20.48], [3.059, 7.672, 15.258], [5.873, 8.239, 18.645], [8.334, 9.651, 16.413], [0.548, 4.689, 18.542], [0.561, 9.889, 16.734], [5.877, 4.544, 18.648], [3.343, 4.758, 17.963], [0.581, 2.763, 16.783], [4.498, 2.818, 18.21], [0.849, 1.129, 20.77], [8.686, 2.88, 21.87], [9.981, 4.634, 22.239], [9.935, 2.886, 20.285], [4.485, 2.115, 14.251], [7.541, 8.129, 22.294], [0.85, 8.129, 20.767], [8.686, 9.879, 21.869], [2.29, 8.128, 22.293], [9.934, 9.888, 20.283], [9.934, 6.388, 20.284], [4.579, 9.952, 18.105], [0.589, 8.098, 18.615], [5.513, 3.427, 16.352], [1.833, 8.217, 16.789], [1.963, 6.378, 20.48], [1.786, 1.124, 17.051], [6.1, 8.129, 20.769], [8.372, 3.158, 16.425], [6.099, 1.129, 20.768], [5.873, 6.379, 16.73], [7.213, 6.378, 20.483], [9.981, 8.134, 22.24], [0.618, 6.531, 16.514], [3.435, 2.878, 21.871], [4.685, 2.885, 20.286], [4.73, 4.633, 22.242], [4.731, 1.131, 22.241], [4.684, 6.388, 20.285], [6.683, 5.091, 11.26], [1.666, 4.478, 16.45], [0.513, 8.587, 12.004], [6.8, 1.321, 14.848], [3.055, 9.991, 16.679], [3.888, 6.368, 13.819], [5.56, 9.427, 16.38], [3.685, 9.841, 14.516], [1.984, 1.174, 14.856], [8.244, 5.256, 13.575]]}, "notes_on_the_results": {"known_limit": "Where our DFT code holds a lanthanide's 4f shell in the core, it uses pslibrary's PAW files with an added f projector. That projector was set by agreement with VASP, so a repeat in VASP isn't wholly independent. "}, "run_times": ["melt and quench of 2 cells with the learned potential PET-MAD, 64 runs (154 atoms): 2,997 to 4,966 s each on 4 vCPUs (AMD EPYC, Intel Xeon).", "r²SCAN relaxation in our DFT code, 128 runs (154 atoms): 98 to 805 s each on 16 vCPUs (AMD EPYC, Intel Xeon).", "HSE06 single point in our DFT code, 4 runs (154 atoms): 372 to 585 s each on 16 vCPUs (AMD EPYC)."]}